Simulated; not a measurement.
{"formula": "PbFeO(BO3)", "space_group": "Pnma", "property": "relaxed structure and ground state", "method": {"name": "r²SCAN+D3", "program": "dft", "in_general": "The crystal is relaxed with density functional theory in a plane-wave PAW code, using r²SCAN+D3, with spin. That is r²SCAN, a meta-GGA functional, with the D3(BJ) correction for dispersion forces. DFT starts from a learned potential's guess (PET-MAD or PET-OMat) where that lies near the starting structure, and from the starting structure too where the guess goes far. A few collinear magnetic orders are tried wherever a moment survives, and the relaxation keeps the starting symmetry unless such an order lowers it. All this is at 0 K, for perfectly ordered crystals, without zero-point energy, spin–orbit coupling or a Hubbard U. D3 adds an attraction between pairs of atoms, whose strength goes by their elements and their numbers of neighbours. It is used with Becke–Johnson damping and without its three-body term. D4 has one, but its pair terms differ too, since they depend on charges and have other fitted numbers. In the binding between layers, chains or molecules, that difference outweighed the triples in about half of 38 crystals that we compared. For some elements the pairs' strength can change abruptly with the number of neighbours, which put steps of up to 75 meV per atom in the energies of their measured crystals as we scaled the cells. Such steps turned up with Cr, Mn, Fe, Co, Ni, Ge, Mo, Tc, Ru, Pd, In, Sn, W, Re, Tl and Pb, though seldom with some of them.", "caveats": ["Spin–orbit coupling, which is left out, may narrow this gap. In our tests on 186 insulators with lead, pooled over methods from PBE and r²SCAN to hybrids and G₀W₀, it took 0.3 eV off the gap in the median, and up to 1.4."]}, "notes": ["The dispersion term of r²SCAN+D3 can change abruptly with an atom's number of neighbours. As we scaled measured crystals' cells, this put steps of up to 43 meV per atom in the energies of some with Fe, and of up to 6 meV per atom in the energies of some with Pb. We didn't check this crystal or its elements' references for such a step. One could make its cell and energy wrong."], "structure": {"cell": {"a": 6.924, "b": 5.954, "c": 8.426}, "sites": [["Pb", "4c", 0.0554, 0.25, 0.3553], ["Fe", "4a", 0, 0, 0], ["B", "4c", 0.281, 0.25, 0.7667], ["O", "4c", 0.1874, 0.25, 0.9108], ["O", "4c", 0.3936, 0.25, 0.3874], ["O", "8d", 0.17, 0.5492, 0.1952]], "relaxed_in": "r²SCAN+D3", "starting_structure": "a measured one from the Crystallography Open Database", "before_relaxation": {"space_group": "Pnma", "cell": {"a": 7.009, "b": 5.941, "c": 8.334}, "sites": [["Pb", "4c", 0.0562, 0.25, 0.357], ["Fe", "4a", 0, 0, 0], ["B", "4c", 0.28, 0.25, 0.7657], ["O", "4c", 0.182, 0.25, 0.9106], ["O", "4c", 0.3929, 0.25, 0.3845], ["O", "8d", 0.1697, 0.5494, 0.195]]}}, "values": {"volume_Å3_per_atom": 12.41, "density_g_per_cm3": 6.46, "formation_energy_eV_per_atom": -1.928, "band_gap_eV": 1.55, "least_direct_gap_eV": 1.57, "magnetic_order": "antiferromagnetic", "net_spin_moment_μB_per_formula_unit": 0.0, "largest_atomic_spin_moment_μB": 3.82}, "measured": ["Measured at an unlisted temperature: a = 7.009 Å, b = 5.941 Å and c = 8.334 Å (Park et al., Chemistry of Materials, 2003; COD 4000265). The relaxed volume is 0.1% larger. In the measured cell, the relaxed fractional coordinates put every atom within 0.04 Å of its measured place."], "notes_on_the_results": {"notes": ["Relaxed PbFeO(BO₃): space group Pnma, 28 atoms in the primitive cell, 12.41 Å³ per atom, 6.46 g/cm³", "Neighbours: Pb has 4 O (1 at 2.33, 1 at 2.36 and 2 at 2.37 Å) [PbO₄, all to one side, with angles of 70, 75, 97 and 125°]. Fe has 6 O (2 at 1.91, 2 at 2.04 and 2 at 2.11 Å) [FeO₆ octahedron, uneven bonds, angles 82 to 98°]. B has 3 O at 1.38 Å. O1 has 1 B at 1.38 Å and 2 Fe at 2.11 Å. O2 has 2 Fe at 1.91 Å (102° apart) and 2 Pb at 2.33 and 2.36 Å. O3 has 1 B at 1.38 Å, 1 Fe at 2.04 Å (B–O–Fe 128°) and 1 Pb at 2.37 Å. The shortest Fe–Fe distance is 2.98 Å, Pb–Fe 3.37 Å and Pb–Pb 3.89 Å.", "Formation energy: −1.928 eV per atom, from fcc Pb (space group Fm-3m), ferromagnetic bcc Fe (space group Im-3m), α-rhombohedral B (space group R-3m) and O₂ molecules.", "Magnetism: antiferromagnetic, with no net moment. Spins are opposed in all of the Fe–Fe pairs at 2.98 Å. The spins form alternating (010) layers, 3.0 Å apart. The moments within atomic spheres, whose radii are about 0.4 of each atom's shortest bond and so grow with it, are Fe ±3.82, O3 ±0.06 μB.", "This is the lowest state found from 15 collinear starts. On the structure relaxed from parallel spins, rougher runs with fewer k-points give the states these energies in meV per Fe, by the share of Fe–Fe pairs that are opposed: this order (all at 2.98 Å, none at 5.45 Å and none at 6.97 Å), −71; all at 2.98 Å, half at 5.45 Å and none at 6.97 Å, −61; all at 2.98 Å, half at 5.45 Å and all at 6.97 Å, −61; all at 2.98 Å, all at 5.45 Å and none at 6.97 Å, −51; parallel, 0. With each relaxed and with the full k-points, this state lies 78 meV per Fe below parallel spins. The list leaves out further states, from −44 up.", "Band gap (r²SCAN+D3): 1.55 eV, indirect, from the zone-boundary point k = (0.5, 0.5, 0.5) to the zone-boundary point k = (0, 0.5, 0). The least direct gap is 1.57 eV, at the zone-boundary point k = (0, 0.5, 0). Spin–orbit coupling, which is left out, may narrow this gap. In our tests on 186 insulators with lead, pooled over methods from PBE and r²SCAN to hybrids and G₀W₀, it took 0.3 eV off the gap in the median, and up to 1.4. Here k is in the reciprocal axes of the conventional cell."]}, "run_times": {"this_calculation": ["The learned potential PET-OMat, first guess at the structure, which DFT may not use (28 atoms): 12 s on 4 vCPUs (Intel Xeon).", "r²SCAN+D3 single point, 8 runs (28 atoms): from 8 s (24 k-points, light settings) to 22 s (36 k-points, spin-polarised) on 4 vCPUs (AMD EPYC), summing to 2.0 min.", "r²SCAN+D3 single point, 12 runs (spin-polarised): from 9 s (28 atoms, 24 k-points, light settings) to 34 s (56 atoms, 12 k-points, light settings) on 16 vCPUs, summing to 3.5 min.", "r²SCAN+D3 relaxation, 2 runs (28 atoms, 36 k-points, spin-polarised): 13 s (8 steps) and 14 s (7 steps) on 16 vCPUs (AMD EPYC).", "r²SCAN+D3 single point with band energies, 3 runs (28 atoms, 120 k-points, spin-polarised): from 18 s (bands at 10 k-points) to 28 s (bands at 51 k-points) on 16 vCPUs (AMD EPYC), summing to 73 s.", "s-dftd3, D3 dispersion energies at several volumes (28 atoms): 2 s on 4 vCPUs (AMD EPYC).", "Together these used 91 vCPU-minutes."]}}